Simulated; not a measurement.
{"formula": "Tl2Co3Br8", "space_group": "C2/m", "property": "effective masses", "method": {"name": "r²SCAN+U+rVV10 without spin–orbit coupling or phonons, as the bare bands' conductivity masses, averaged over each edge's carriers at 300 K", "program": "The DFT code and BoltzTraP2 26.3.1"}, "notes": ["A carrier's mass is the harmonic mean over directions.", "The distance to the next band is the least at one k-point, among the states within 0.1 eV of the edge.", "The masses are averaged over magnetic domains.", "Spin–orbit coupling on its heavy atoms can change the masses markedly.", "The moments are held in their order, which a real crystal may have lost at 300 K. Another order, even of nearly the same energy, can halve or double a heavy mass.", "Values are capped at 50 mₑ. A heavier mass is only rough, and the interpolation's noise can make it far too light.", "These masses can depend strongly on the U, and with the same U two codes differed by a quarter in one of our tests. Real carriers in such a crystal may hop as small polarons, which are left out.", "The remaining notes are on the crystal's structure and ground state.", "In our tests on five chlorides and bromides, the gap in r²SCAN with a U was up to 1.5 eV too narrow.", "r²SCAN+U+rVV10 can choose the wrong magnetic order, or give one to a crystal that really has none."], "caution": "Some of these results are doubtful; see the notes after them.", "structure": {"cell": {"a": 15.698, "b": 7.655, "c": 6.679, "beta": 106.16}, "sites": [["Tl", "4i", 0.2608, 0, 0.8331], ["Co", "2a", 0, 0, 0], ["Co", "4h", 0, 0.2549, 0.5], ["Br", "4i", 0.0968, 0, 0.396], ["Br", "4i", 0.3961, 0, 0.5524], ["Br", "8j", 0.0917, 0.2389, 0.8877]], "relaxed_in": "r²SCAN+U+rVV10 (U = 2.3 eV on Co)", "starting_structure": "a calculated one from the Alexandria database"}, "values": {"electron_mass_mₑ": 41, "electron_masses_by_direction_mₑ": {"at 21° from c": 19, "at 12° from [101]": "over 50", "along b": "over 50"}, "electron_density_of_states_mass_mₑ": 12, "effective_density_of_conduction_states_at_300_K_per_cm3": 1.1e+21, "distance_to_the_next_conduction_band_of_its_spin_eV": 0.0, "hole_mass_mₑ": 1.6, "hole_masses_by_direction_mₑ": {"at 12° from [10−1]": 0.97, "along b": 2.0, "at 32° from the normal to the ab plane": 2.7}, "hole_density_of_states_mass_mₑ": 2.2, "effective_density_of_valence_states_at_300_K_per_cm3": 8.5e+19, "distance_to_the_next_valence_band_of_its_spin_eV": 0.04}, "ground_state": {"method": "r²SCAN+U+rVV10", "program": "dft", "energy_above_hull_meV_per_atom": 51, "magnetic_order": "antiferromagnetic"}, "notes_on_the_results": {"notes": ["Electrons: 19.0 mₑ at 21° from c, 69 at 12° from [101] and 180 along b, with a harmonic mean of 41.4. Their density-of-states mass, with all bands and valleys, is 12.3 mₑ. At the edge's own wavevector, the next band of its spin lies 0.07 eV higher. Among the states within 0.1 eV of the edge, that vertical distance falls to zero.", "The magnetic cell is twice as large as the crystal's primitive cell. That folds the bands, so the next band can be the same one, brought from another wavevector."], "on_the_method": {"known_error": "We have no test on magnets or on bands as narrow as its electrons', whose masses depend strongly on the functional and the U, and whose real carriers often hop as small polarons."}}, "run_times": {"this_property": ["r²SCAN+U+rVV10 single point with band energies, 6 runs (26 atoms, 64 k-points, spin-polarised): from 47 s (bands at 1 k-point) to 5.7 min (bands at 266 k-points) on 16 vCPUs (Intel Xeon), summing to 21 min.", "BoltzTraP2, band interpolation and Boltzmann transport (26 atoms, 20 bands, 544 irreducible k-points): 8 s on 4 vCPUs (AMD EPYC).", "Together these used 5.6 vCPU-hours."]}}